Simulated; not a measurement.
{"material": "amorphous SiO₂/largely crystalline HfO₂ with an oxide layer of 75% Mg and 25% Pr", "family": "dipole layers between amorphous silica and largely crystalline hafnia", "design": {"dopant": "Mg", "codopant": "Pr", "share": 25}, "added_cations_1e14_per_cm2": {"Mg": 5.44, "Pr": 1.81}, "method": "Learned potentials made this structure. NEP89 quenched the two films, and PET-MAD relaxed them, and then, with every mass set to 25 u, melted the middle of the stack at 5000 K, held it at 3200 K for 4.5 ps, cooled it to 1400 K in 9 ps and then to 100 K, and relaxed it. r²SCAN in our DFT code at 500 eV (PAW, Γ point, dipole correction) then relaxed it for up to 12 steps, towards 0.12 eV/Å. Atoms tagged 0 stayed where the potentials put them, and those tagged 2 moved as one body. The undoped stacks' and crystalline oxides' values were calculated beforehand in our DFT code, with the same PAW files. A threshold shift is the vacuum step of a blank, which is the same stack with a layer of HfO₂, less this stack's. The learned potential is poor for open 4f shells, so it melted La in place of Pr, and only the DFT relaxation tells the two apart. There Pr is trivalent, with its 4f electrons held in the core, so their levels are left out of the gap.", "check_against_measurements": "This method missed its check: for six elements, differences between mean shifts were 0.32 V off, where 0.25 was allowed and predicting no change gives 0.44. That supports a large change's direction, and not its size. The other quantities are unchecked. No measured shift was compared for Pr.", "limits": "There is no silicon channel, gate metal or fixed charge, and the layer was put at the interface by hand. The potentials have no explicit long-range electrostatics. PET-MAD's energies favour large dipoles more than r²SCAN's do, so it probably exaggerates differences between layers. The slab's free faces can set its gap. The melt's height is fixed by an assumed volume for each oxide, which the added thickness mostly repeats.", "note": "This is one small glass. Its step scatters from glass to glass by 0.6 to 1.2 V, depending on the layer, so only the mean of many is a prediction. A state's shares are as our DFT code divides it among the atoms, and another division would give other shares.", "caution": "Some of these results are doubtful; see the notes after them.", "zero_of_the_shifts": "The blank only adds HfO₂ to HfO₂, which should shift nothing, yet its vacuum step lies 0.26 ± 0.05 V from that of the stack with no layer, for an unknown cause. So the zero of these shifts is unsure by about that much, and those from the blank were mostly more negative than the measured ones.", "threshold_shift_of_all_cells_V": {"mean": -0.412, "standard_error": 0.072, "cells": 128, "mean_from_the_stack_with_no_layer": -0.147}, "r2SCAN": {"vacuum_step_hafnia_less_silica_eV": -1.12, "slab_gap_eV": 3.907, "highest_filled_state_shares": {"O": 0.95, "Si": 0.02, "Hf": 0.01, "Mg": 0.01, "Pr": 0.0}, "lowest_empty_state_shares": {"O": 0.4, "Si": 0.0, "Hf": 0.6, "Mg": 0.0, "Pr": 0.0}, "threshold_shift_V": 0.386, "largest_force_left_eV_per_angstrom": 0.586, "dopants": {"Mg": {"effective_coordination_number": 4.08, "oxygen_bond_angstrom": 2.012, "share_of_its_oxygens_on_Si": 0.59, "share_of_its_oxygens_on_Hf": 0.55}, "Pr": {"effective_coordination_number": 4.85, "oxygen_bond_angstrom": 2.389, "share_of_its_oxygens_on_Si": 0.6, "share_of_its_oxygens_on_Hf": 0.4}}, "Si_O_Si_bridges": 38, "oxygens_on_one_Si": 20, "O_O_bonds": 0}, "structure_from_the_learned_potentials": {"cell_angstrom": [10.5, 10.5, 29.0], "elements": "O O Si O O O O O O O Si O O O Si Si O O Si Si O O Si Si O O Si O Si Si O Si Si Si Si Si O Si Si O Si O Si O O O O O Si O O O O O O Si O O O O O O O Si O O Si O O O O O O Hf Hf Hf O O O Hf O O O O O Hf O O O Hf Hf Hf O O O Hf O O O O O Hf O O O O O O O Hf O O O O Hf O Hf O O Hf Hf O O O Hf O O O O O Hf O Hf Hf Hf Hf O Hf O O O Hf O Hf Mg Mg O O Pr Mg O O Mg Pr O O O O Mg O Mg", "tags": "10100010110100101111011010000011100011111111101011110000100000100001011122112221211122111112122221211212212122121111121221112222222111121112222111111111111111111", "positions_angstrom": [[8.636, 9.132, 10.29], [10.096, 2.97, 6.394], [0.956, 9.769, 11.535], [10.276, 7.886, 8.518], [8.275, 9.634, 7.874], [0.673, 5.413, 7.636], [5.928, 6.209, 10.832], [6.567, 9.819, 5.729], [1.232, 6.217, 10.071], [1.974, 0.243, 12.326], [7.968, 6.648, 6.743], [5.213, 3.297, 15.617], [10.433, 0.871, 7.939], [6.603, 4.826, 8.735], [0.002, 9.085, 16.469], [10.237, 1.318, 6.384], [8.487, 6.227, 10.609], [8.252, 0.756, 16.134], [2.168, 2.57, 14.54], [2.215, 5.48, 11.16], [8.426, 7.992, 5.888], [4.196, 1.934, 11.294], [8.206, 0.305, 17.654], [3.906, 7.888, 8.293], [3.465, 6.44, 11.556], [9.047, 0.356, 5.76], [1.273, 0.52, 8.77], [5.052, 3.951, 6.914], [8.095, 9.594, 6.261], [8.754, 8.41, 8.826], [6.901, 4.337, 18.996], [4.751, 7.298, 11.072], [3.283, 2.586, 10.142], [2.573, 0.771, 6.23], [4.541, 2.48, 7.365], [5.128, 10.182, 6.394], [4.949, 0.818, 13.563], [4.576, 2.222, 12.843], [8.568, 0.161, 11.001], [8.689, 1.491, 10.081], [7.189, 5.354, 10.198], [7.33, 0.174, 11.98], [5.806, 4.272, 14.542], [2.759, 4.078, 10.496], [2.106, 4.022, 15.318], [2.347, 10.496, 7.666], [0.444, 10.071, 15.29], [4.578, 6.407, 8.145], [9.024, 3.103, 10.258], [10.116, 3.239, 11.478], [7.661, 3.854, 10.722], [1.564, 5.251, 12.631], [7.896, 7.128, 8.312], [5.435, 1.147, 7.076], [3.135, 2.264, 6.568], [9.962, 4.317, 7.357], [1.31, 8.729, 17.414], [4.354, 2.448, 8.971], [2.32, 7.533, 8.055], [6.473, 6.124, 6.386], [8.878, 5.3, 6.633], [1.109, 0.936, 5.549], [4.27, 8.25, 9.82], [0.96, 6.769, 8.53], [9.624, 3.639, 8.803], [4.681, 8.892, 7.28], [5.628, 5.337, 7.537], [1.892, 1.762, 9.708], [3.78, 10.468, 5.47], [0.922, 8.353, 12.235], [5.601, 3.474, 13.08], [1.071, 9.866, 9.9], [5.62, 5.613, 21.519], [6.875, 2.111, 23.1], [1.71, 3.704, 17.318], [6.567, 2.529, 19.494], [8.343, 5.615, 21.706], [5.621, 2.111, 21.518], [5.583, 0.362, 23.475], [6.239, 9.541, 13.284], [5.581, 7.368, 23.475], [9.726, 0.282, 20.016], [2.934, 7.25, 15.637], [9.705, 9.908, 17.737], [0.328, 3.863, 23.467], [9.459, 7.363, 21.993], [4.872, 5.682, 14.523], [9.524, 7.561, 19.72], [6.615, 7.301, 19.301], [2.8, 7.295, 17.992], [8.578, 6.032, 15.802], [6.877, 9.11, 23.1], [5.406, 1.697, 18.238], [3.095, 2.114, 21.714], [5.623, 9.108, 21.517], [9.458, 3.863, 21.992], [0.329, 0.362, 23.468], [1.513, 5.62, 17.871], [8.345, 9.112, 21.706], [4.4, 5.97, 17.618], [4.32, 0.185, 19.94], [4.207, 7.366, 22.005], [6.976, 7.06, 16.498], [8.024, 7.361, 23.523], [2.77, 3.863, 23.527], [4.159, 7.38, 19.846], [5.582, 3.865, 23.475], [1.646, 0.591, 19.274], [8.022, 3.863, 23.519], [1.62, 9.112, 23.1], [8.239, 1.65, 18.636], [0.328, 7.363, 23.468], [9.535, 7.876, 16.133], [1.699, 3.228, 19.326], [5.471, 5.663, 19.317], [7.176, 9.684, 18.256], [10.461, 2.078, 19.332], [0.371, 5.607, 21.511], [9.71, 3.924, 19.876], [1.621, 5.611, 23.099], [6.876, 5.613, 23.1], [4.462, 3.684, 19.9], [3.192, 2.47, 17.443], [7.696, 8.302, 13.597], [9.458, 0.364, 21.994], [3.093, 9.116, 21.714], [2.769, 0.364, 23.53], [3.093, 5.615, 21.713], [0.368, 2.111, 21.512], [8.024, 0.362, 23.522], [4.209, 0.364, 22.006], [0.171, 2.449, 17.24], [5.059, 7.238, 15.92], [0.578, 9.327, 19.42], [5.437, 8.995, 19.262], [4.209, 3.866, 22.003], [7.32, 4.743, 14.868], [3.368, 1.923, 19.305], [9.72, 5.725, 14.165], [0.37, 9.108, 21.512], [8.341, 2.112, 21.706], [1.622, 2.113, 23.099], [2.767, 7.363, 23.528], [0.008, 5.83, 19.286], [4.636, 1.755, 16.378], [0.74, 1.784, 12.116], [9.258, 5.738, 17.681], [0.574, 2.405, 14.048], [9.304, 7.293, 12.448], [10.469, 4.254, 13.189], [3.072, 2.841, 13.244], [10.022, 0.142, 11.826], [10.052, 1.352, 15.6], [2.765, 9.6, 14.352], [5.094, 8.402, 12.188], [1.535, 7.476, 19.575], [4.382, 8.642, 17.584], [2.738, 1.268, 15.286], [2.839, 5.648, 14.305], [5.05, 8.962, 14.89], [8.136, 7.696, 18.165]]}, "structure_after_r2SCAN": {"cell_angstrom": [10.5, 10.5, 29.0], "elements": "O O Si O O O O O O O Si O O O Si Si O O Si Si O O Si Si O O Si O Si Si O Si Si Si Si Si O Si Si O Si O Si O O O O O Si O O O O O O Si O O O O O O O Si O O Si O O O O O O Hf Hf Hf O O O Hf O O O O O Hf O O O Hf Hf Hf O O O Hf O O O O O Hf O O O O O O O Hf O O O O Hf O Hf O O Hf Hf O O O Hf O O O O O Hf O Hf Hf Hf Hf O Hf O O O Hf O Hf Mg Mg O O Pr Mg O O Mg Pr O O O O Mg O Mg", "tags": "10100010110100101111011010000011100011111111101011110000100000100001011122112221211122111112122221211212212122121111121221112222222111121112222111111111111111111", "positions_angstrom": [[8.582, 9.125, 10.284], [10.096, 2.97, 6.394], [0.848, 9.745, 11.492], [10.276, 7.886, 8.518], [8.275, 9.634, 7.874], [0.673, 5.413, 7.636], [5.787, 6.116, 10.834], [6.567, 9.819, 5.729], [1.187, 6.216, 10.051], [1.894, 0.153, 12.303], [7.968, 6.648, 6.743], [4.761, 3.306, 15.609], [10.433, 0.871, 7.939], [6.603, 4.826, 8.735], [-0.562, 9.185, 16.247], [10.237, 1.318, 6.384], [8.358, 6.269, 10.655], [7.482, 0.545, 15.817], [1.723, 2.504, 14.46], [2.131, 5.48, 11.153], [8.426, 7.992, 5.888], [4.044, 1.855, 11.266], [7.414, 0.197, 17.379], [3.906, 7.888, 8.293], [3.341, 6.488, 11.572], [9.047, 0.356, 5.76], [1.273, 0.52, 8.77], [5.052, 3.951, 6.914], [8.095, 9.594, 6.261], [8.754, 8.41, 8.826], [6.013, 4.308, 18.872], [4.678, 7.274, 11.081], [3.242, 2.606, 10.104], [2.573, 0.771, 6.23], [4.541, 2.48, 7.365], [5.128, 10.182, 6.394], [4.788, 0.818, 13.559], [4.241, 2.152, 12.841], [8.48, 0.133, 11.04], [8.432, 1.46, 10.106], [7.106, 5.341, 10.229], [7.424, -0.127, 12.208], [5.258, 4.315, 14.514], [2.738, 4.098, 10.486], [1.641, 3.972, 15.196], [2.347, 10.496, 7.666], [-0.124, 10.274, 15.158], [4.578, 6.407, 8.145], [8.927, 3.056, 10.202], [10.056, 3.165, 11.357], [7.608, 3.85, 10.727], [1.342, 5.21, 12.544], [7.896, 7.128, 8.312], [5.435, 1.147, 7.076], [3.135, 2.264, 6.568], [9.962, 4.317, 7.357], [0.706, 8.93, 17.266], [4.354, 2.448, 8.971], [2.32, 7.533, 8.055], [6.473, 6.124, 6.386], [8.878, 5.3, 6.633], [1.109, 0.936, 5.549], [4.246, 8.24, 9.822], [0.96, 6.769, 8.53], [9.624, 3.639, 8.803], [4.681, 8.892, 7.28], [5.628, 5.337, 7.537], [1.846, 1.786, 9.683], [3.78, 10.468, 5.47], [0.662, 8.373, 12.274], [5.089, 3.522, 13.064], [1.064, 9.839, 9.871], [4.668, 5.612, 21.311], [5.923, 2.11, 22.892], [0.909, 3.715, 17.125], [5.881, 2.48, 19.337], [7.391, 5.614, 21.497], [4.669, 2.11, 21.31], [4.631, 0.361, 23.267], [5.98, 9.496, 13.468], [4.629, 7.367, 23.266], [8.799, 0.284, 19.788], [2.214, 7.294, 15.482], [8.915, 9.793, 17.495], [-0.624, 3.862, 23.259], [8.507, 7.362, 21.785], [4.256, 5.668, 14.51], [8.597, 7.523, 19.626], [5.672, 7.276, 19.196], [1.958, 7.304, 17.796], [7.901, 6.369, 15.407], [5.925, 9.109, 22.892], [4.622, 1.649, 18.203], [2.143, 2.113, 21.506], [4.672, 9.107, 21.309], [8.506, 3.862, 21.784], [-0.623, 0.362, 23.259], [0.699, 5.622, 17.647], [7.393, 9.111, 21.498], [3.578, 5.962, 17.437], [3.363, 0.147, 19.736], [3.255, 7.365, 21.797], [6.285, 7.196, 16.414], [7.073, 7.36, 23.315], [1.818, 3.862, 23.319], [3.212, 7.401, 19.629], [4.63, 3.864, 23.267], [0.738, 0.647, 19.116], [7.07, 3.862, 23.311], [0.668, 9.111, 22.892], [7.44, 1.62, 18.27], [-0.624, 7.362, 23.259], [9.331, 7.869, 15.613], [0.8, 3.249, 19.11], [4.551, 5.603, 19.16], [6.363, 9.657, 18.082], [9.576, 2.094, 19.087], [-0.581, 5.606, 21.303], [8.77, 3.906, 19.642], [0.669, 5.61, 22.891], [5.925, 5.612, 22.892], [3.483, 3.761, 19.723], [2.446, 2.547, 17.321], [7.234, 7.98, 13.954], [8.506, 0.363, 21.786], [2.141, 9.115, 21.506], [1.817, 0.363, 23.321], [2.142, 5.614, 21.505], [-0.584, 2.11, 21.304], [7.072, 0.361, 23.314], [3.257, 0.363, 21.798], [-0.642, 2.474, 16.982], [4.396, 7.229, 15.87], [-0.28, 9.376, 19.246], [4.573, 9.004, 19.084], [3.258, 3.865, 21.795], [6.743, 4.872, 14.734], [2.504, 1.951, 19.159], [9.194, 5.718, 13.901], [-0.582, 9.107, 21.304], [7.389, 2.111, 21.498], [0.67, 2.112, 22.891], [1.815, 7.362, 23.32], [-0.871, 5.863, 19.047], [3.981, 1.835, 16.34], [0.817, 1.834, 11.998], [8.442, 6.024, 17.443], [0.161, 2.369, 13.92], [8.955, 7.489, 12.459], [10.116, 4.291, 12.982], [2.62, 2.633, 13.111], [9.99, 0.22, 11.707], [9.308, 1.42, 15.314], [2.189, 9.525, 14.386], [5.166, 8.386, 12.124], [0.576, 7.484, 19.306], [3.608, 8.642, 17.379], [2.349, 1.232, 15.22], [2.259, 5.673, 14.279], [4.469, 8.878, 14.724], [7.237, 7.556, 18.144]]}, "notes_on_the_results": {"known_limit": "Where our DFT code holds a lanthanide's 4f shell in the core, it uses pslibrary's PAW files with an added f projector. That projector was set by agreement with VASP, so a repeat in VASP isn't wholly independent. "}, "run_times": ["melt and quench of 2 cells with the learned potential PET-MAD, 64 runs (161 atoms): 2,188 to 4,863 s each on 4 vCPUs (AMD EPYC, Intel Xeon).", "r²SCAN relaxation in our DFT code, 128 runs (161 atoms): 121 to 919 s each on 16 vCPUs (AMD EPYC, Intel Xeon).", "HSE06 single point in our DFT code, 4 runs (161 atoms): 596 to 662 s each on 16 vCPUs (AMD EPYC)."]}